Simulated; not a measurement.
{"subject": "Segregation of Pd to the coincidence interface of Mo(001) with TiN(001)", "series": ["Guests at the coincidence interface of Mo(001) with TiN(001), in which the guest changes", "Pd at the interfaces of Mo (bcc), in which the other material or the faces that meet changes"], "method": "Plane-wave PAW r²SCAN, at a cutoff of 510 eV, with no spin–orbit coupling, zero-point energy or entropy. The periodic cell has 146 sites and one guest for every 0.79 nm² of the interface, 8.9 Å from its images. Its size is fixed, and its second interface, whose atoms are held, is 15.0 Å away across the Mo. The learned potential PET-MAD proposed forms at the interface from 28 starts. r²SCAN relaxed 8 of those forms, mostly the likeliest to be lowest. The perfect crystal, in a cell of 128 sites, was searched likewise. The starts had the guest both on sites and in holes, and an atom that it replaces goes to the perfect crystal. The interface has more symmetry than the whole cell, so some of the forms that were relaxed may be near copies. Only the lowest of any that match is listed. A guest beside a vacancy wasn't tried, and a large one may lie lower there. Nor was it tried on the sites of the TiN or inside that, where it may lie lower. Relaxations ran to 0.015 eV/Å, looser than the program's default, on 5 k-points with a Gaussian smearing of 0.25 eV. Each energy is a single point on 33 k-points, at a smearing of 0.15 eV, with a search for lower electronic states, extrapolated to no smearing. In those the program solves a few k-points and interpolates to the rest, which isn't its default, and the search's trials take a coarser mesh. The other cells' meshes are about as dense. The other methods are such single points on r²SCAN's lowest structures, scaled to their own volume of Mo: PBEsol (480 eV, lengths × 0.9932) and RPBE (480 eV, lengths × 1.008). Neighbours are an element's atoms up to 1.25 times as far as its nearest. A segregation energy is a form's energy less that of the guest's lowest form in the perfect crystal, so a negative one means that the interface binds it. Whether the guest would dissolve or precipitate isn't tested.", "known_errors": "In our tests on 6 cases at interfaces, twice the area moved the lowest segregation energy by 0.04 eV on average (8% of the mean size, and at most 0.11 eV), and the change in the work of separation by 0.07 eV on average (8% of the mean size, and at most 0.18 eV). Harder searches on other potentials found a form over 0.05 eV lower, in the bulk or at the interface, in none of 20 random cases, and on the faces in 4 of 20. None of those tests had a compound wire or SiO2. ", "lab_check": "Too few measurements could be compared to pass or fail our segregation energies at interfaces. Against the only one, a loosely measured enthalpy at Al's interface with Al₂O₃, r²SCAN bound the guest too weakly, by 57% of the measured size.", "clean_interface": {"method": "r²SCAN", "surface_cells_of_wire_and_partner": [8, 9], "angle_between_their_shortest_lattice_vectors_deg": 45.0, "wire_strain_percent": 0, "partner_principal_strains_percent": [-0.7, -0.7], "wire_thickness_A": 15.0, "partner_thickness_A": 8.7, "wire_atoms_in_a_full_layer": 8, "wire_atoms_added_at_the_interface": 2, "wires_outer_layers": [{"atoms": 10, "spacing_from_the_partners_first_layer_A": 2.23}], "pairs_across_the_interface": {"Mo-N": {"shortest_A": 2.03, "within_2.7_A": {"pairs_per_nm2": 11.3, "mean_A": 2.19}}, "Mo-Ti": {"shortest_A": 2.56, "within_3.77_A": {"pairs_per_nm2": 46.6, "mean_A": 3.04}}}, "work_of_separation_J_m2": 2.38, "parted_face": "The faces keep the interface's own arrangement or number of atoms, so they aren't both perfect.", "work_of_adhesion_against_a_perfect_face_J_m2": 2.26, "work_of_parting_one_layer_within_the_wire_J_m2": 4.89, "found_by": "learned potentials' searches over translations and the number of the wire's atoms, with the lowest forms relaxed in r²SCAN. The orientation and termination were chosen, and the interface was kept sharp."}, "in_the_perfect_crystal": [{"form": "in place of Mo", "r²SCAN": {"site_without_the_guest": {"neighbours": "14 Mo at a mean 2.91 Å", "Voronoi_volume_A3": 15.6}, "guest_to_neighbours_A": {"Mo": [2.78, 2.78, 2.78, 2.78, 2.78, 2.78, 2.78, 2.78, 3.1, 3.1, 3.1, 3.1, 3.1, 3.11]}, "guest_Voronoi_volume_A3": 16.1, "largest_move_of_the_host_A": 0.05, "guest_Bader_charge_e": -0.88, "guest_Hirshfeld_moment_muB": 0.0}, "PBEsol": {"guest_Hirshfeld_moment_muB": 0.0}, "RPBE": {"guest_Hirshfeld_moment_muB": 0.0}}], "at_the_interface": [{"form": "in place of Mo, 1.8 Å from the plane", "r²SCAN": {"site_without_the_guest": {"neighbours": "1 Ti at a mean 2.56 Å, 9 Mo at a mean 2.73 Å and 4 N at a mean 3.54 Å", "Voronoi_volume_A3": 15.3}, "guest_to_neighbours_A": {"Ti": [2.52], "Mo": [2.69, 2.7, 2.7, 2.7, 2.81, 2.81, 2.81, 2.82, 2.88], "N": [3.35, 3.35, 3.36, 3.36]}, "guest_Voronoi_volume_A3": 15.8, "largest_move_of_the_host_A": 0.17, "guest_Bader_charge_e": -1.09, "guest_Hirshfeld_moment_muB": 0.0, "segregation_energy_eV": -2.66}, "PBEsol": {"guest_Hirshfeld_moment_muB": 0.0}, "RPBE": {"guest_Hirshfeld_moment_muB": 0.0}}, {"form": "in place of Mo, 3.1 Å from the plane", "r²SCAN": {"site_without_the_guest": {"neighbours": "11 Mo at a mean 2.83 Å", "Voronoi_volume_A3": 15.9}, "guest_to_neighbours_A": {"Mo": [2.52, 2.66, 2.7, 2.7, 2.82, 2.88, 2.88, 2.94, 3.03, 3.12, 3.12]}, "guest_Voronoi_volume_A3": 16.3, "largest_move_of_the_host_A": 0.17, "guest_Bader_charge_e": -0.92, "guest_Hirshfeld_moment_muB": 0.0, "segregation_energy_eV": -1.16}}, {"form": "in place of Mo, 1.2 Å from the plane", "r²SCAN": {"site_without_the_guest": {"neighbours": "1 N at a mean 2.30 Å, 7 Mo at a mean 2.82 Å and 4 Ti at a mean 3.15 Å", "Voronoi_volume_A3": 16.3}, "guest_off_that_site_A": 0.53, "guest_to_neighbours_A": {"Mo": [2.63, 2.63, 2.71, 2.71, 2.79, 2.79, 3.01, 3.05, 3.16], "Ti": [2.76], "N": [2.91, 3.5, 3.51]}, "guest_Voronoi_volume_A3": 16.6, "largest_move_of_the_host_A": 0.24, "guest_Bader_charge_e": -0.94, "guest_Hirshfeld_moment_muB": 0.0, "segregation_energy_eV": -1.03}}, {"form": "in place of Mo, 0.8 Å from the plane (the tightest site)", "r²SCAN": {"site_without_the_guest": {"neighbours": "1 N at a mean 2.03 Å and 4 Mo at a mean 2.58 Å", "Voronoi_volume_A3": 15.1}, "guest_to_neighbours_A": {"N": [2.11], "Mo": [2.45, 2.7, 2.84, 2.84], "Ti": [2.86, 2.87, 2.9, 2.9]}, "guest_Voronoi_volume_A3": 16.2, "largest_move_of_the_host_A": 0.32, "guest_Bader_charge_e": -0.88, "guest_Hirshfeld_moment_muB": 0.0, "segregation_energy_eV": -0.79}}, {"form": "in place of Mo, 1.3 Å from the plane (the roomiest site)", "r²SCAN": {"site_without_the_guest": {"neighbours": "1 N at a mean 2.35 Å, 9 Mo at a mean 3.00 Å and 4 Ti at a mean 3.19 Å", "Voronoi_volume_A3": 17.7}, "guest_to_neighbours_A": {"N": [2.21], "Mo": [2.87, 2.87, 2.87, 2.88, 3.18, 3.19, 3.19, 3.2, 3.51, 3.52, 3.53, 3.54], "Ti": [3.0, 3.0, 3.01, 3.01]}, "guest_Voronoi_volume_A3": 17.9, "largest_move_of_the_host_A": 0.11, "guest_Bader_charge_e": -0.48, "guest_Hirshfeld_moment_muB": 0.0, "segregation_energy_eV": -0.49}}], "lowest_form": {"segregation_energy_eV": {"r²SCAN": -2.66, "PBEsol": -2.52, "RPBE": -2.39}, "agreement": "The methods agree on the sign. In r²SCAN, PBEsol and RPBE the interface binds the guest. They span 0.27 eV, or 10% of the largest."}, "cohesion": {"method": "The cell is parted between its two materials by 13 Å of vacuum, with a dipole correction, and relaxed. The change in the work of separation is the guest's energy on the faces less that in its lowest form at the interface (Rice and Wang's measure), so a positive one strengthens it and a negative one embrittles it. This is ideal brittle parting, with no plasticity, and it matters only as far as the guest gathers there. r²SCAN relaxed 5 of the potential's forms on the faces. Some places that would also draw an added Mo atom out of the perfect crystal aren't counted for an added guest. The two materials stay joined at the cell's second interface.", "lab_check": "This sort missed its lab check, of the sign of a guest's effect on adhesion. With the guest in the lowest form that counted on either face, r²SCAN (in some cases r²SCAN+rVV10) had the right sign in 12 of 13 cases where it lowers a measured adhesion, and in 6 of 11 where it raises one (3 of 11 before we found values on oxides' faces unsound, and stopped counting them). With the guest kept on the wire's face those were 9 of 13 and 9 of 11. Most of the measurements are loose, and a bare face can be far more reactive than a real one.", "with_the_guest_on_the_face_of_the_wire": {"form": "in place of Mo, 1.4 Å beneath the outermost plane of the face of Mo, though open to the vacuum", "r²SCAN": {"site_without_the_guest": {"neighbours": "6 Mo at a mean 2.75 Å"}, "guest_to_neighbours_A": {"Mo": [2.69, 2.69, 2.72, 2.72, 3.01, 3.15, 3.19, 3.19, 3.2]}, "largest_move_of_the_host_A": 0.12, "guest_Bader_charge_e": -0.77, "guest_Hirshfeld_moment_muB": 0.0, "change_in_work_function_eV": 0.09, "segregation_energy_eV": -2.0}, "PBEsol": {"guest_Hirshfeld_moment_muB": 0.0}, "RPBE": {"guest_Hirshfeld_moment_muB": 0.0}, "change_in_work_of_separation_eV_per_guest": {"r²SCAN": 0.66, "PBEsol": 0.6, "RPBE": 0.46}, "at_this_coverage": {"r²SCAN": {"J_m2": 0.13, "percent_of_the_clean_work": 5.6}}, "agreement": "The methods agree on the sign. In r²SCAN, PBEsol and RPBE it raises the work of separation of the interface. They span 0.20 eV, or 30% of the largest."}, "with_the_guest_on_the_face_of_the_other_material": {"form": "added, 1.9 Å beyond the outermost plane of the face of TiN", "r²SCAN": {"guest_to_neighbours_A": {"N": [2.02]}, "largest_move_of_the_host_A": 0.08, "guest_Bader_charge_e": -0.32, "guest_Hirshfeld_moment_muB": 0.2, "change_in_work_function_eV": 0.47, "segregation_energy_eV": 0.64}, "PBEsol": {"guest_Hirshfeld_moment_muB": 0.0}, "RPBE": {"guest_Hirshfeld_moment_muB": 0.0}, "change_in_work_of_separation_eV_per_guest": {"r²SCAN": 3.3, "PBEsol": 3.45, "RPBE": 2.85}, "at_this_coverage": {"r²SCAN": {"J_m2": 0.67, "percent_of_the_clean_work": 28.0}}, "agreement": "The methods agree on the sign. In r²SCAN, PBEsol and RPBE it raises the work of this parting, which isn't the easiest. They span 0.60 eV, or 17% of the largest."}}, "structure": {"about": "The lowest form at the interface, relaxed in r²SCAN, in Å, from the guest outwards. The interface is normal to z.", "cell": [[6.301, 6.301, 0.0], [-6.301, 6.301, 0.0], [-0.391, -0.391, 23.641]], "atoms": "Pd 0.00 0.00 0.00; Ti 0.00 0.00 2.52; Mo -1.66 -1.66 -1.33; Mo -1.66 1.66 -1.33; Mo 1.66 -1.66 -1.33; Mo 1.66 1.66 -1.33; Mo 0.00 2.78 0.42; Mo 2.78 0.00 0.43; Mo 0.00 -2.78 0.42; Mo -2.78 0.00 0.42; Mo 0.00 0.00 -2.88; N -2.12 0.00 2.59; N 0.00 -2.12 2.59; N 2.13 0.00 2.61; N 0.00 2.12 2.61; Ti -2.04 -2.04 2.78; Ti -2.04 2.05 2.79; Ti 2.04 2.04 2.79; Ti 2.05 -2.04 2.79; Mo 0.00 3.11 -2.91; Mo 0.00 -3.11 -2.91; Mo 3.11 0.00 -2.91; Mo -3.11 0.00 -2.91; Mo 2.23 -4.07 0.79; Mo -2.23 4.07 0.80; Mo -4.07 -2.23 0.79; Mo -2.23 -4.07 0.79; N 0.00 0.00 4.79; Mo 1.57 1.57 -4.49; Mo -1.58 1.57 -4.49; Mo 1.57 -1.58 -4.50; Mo -1.57 -1.57 -4.50; Ti 4.25 0.00 2.77; Ti 0.00 4.25 2.77; Ti -4.25 0.00 2.77; Ti 0.00 -4.25 2.77; Ti -2.08 0.00 4.83; Ti 0.00 -2.08 4.83; Mo -1.45 4.85 -1.45; Mo -4.85 1.46 -1.46; Mo 1.45 4.85 -1.46; Mo 4.85 1.46 -1.46; Ti 0.00 2.09 4.85; Ti 2.09 0.00 4.85; Mo 3.15 3.15 -2.90; Mo -3.15 3.15 -2.91; N -2.10 -4.20 2.81; N -4.20 -2.10 2.81; N -4.20 2.10 2.82; N -2.10 4.20 2.83; N -2.10 -2.10 4.83; N -2.10 2.10 4.86; N 2.10 -2.10 4.86; N 2.10 2.10 4.86; Mo 0.00 0.00 -6.04; Mo -6.30 0.00 0.36; N -4.19 0.00 4.87; N 0.00 -4.19 4.87; N 4.19 0.00 4.88; N 0.00 4.19 4.88; Mo 4.71 -1.59 -4.51; Mo 4.72 1.58 -4.52; Mo 1.58 4.72 -4.52; Mo 1.58 -4.72 -4.52; Ti -2.10 -4.21 4.84; Ti -4.21 -2.10 4.84; Ti -4.20 2.10 4.86; Ti -2.10 4.20 4.86; Mo 3.14 0.00 -6.06; Mo 0.00 3.14 -6.06; Mo -3.14 0.00 -6.07; Mo 0.00 -3.14 -6.07; N -6.30 0.00 2.69; Ti -0.01 -0.01 6.97; Mo 6.30 0.00 -3.01; N 0.01 -2.10 6.97; N -2.10 0.01 6.97; N 0.00 2.10 6.97; N 2.10 0.00 6.97; Mo 3.15 3.15 -6.06; Mo -3.15 3.15 -6.06; Ti -2.11 -2.11 6.98; Ti 2.12 2.12 6.98; Ti 2.13 -2.10 6.99; Ti -2.10 2.13 7.00; Mo 1.57 1.57 -7.67; Mo -1.58 1.57 -7.67; Mo 1.57 -1.58 -7.68; Ti 0.00 -6.30 4.92; Mo -1.57 -1.58 -7.69; Ti -0.02 -4.18 6.99; Ti -4.18 -0.02 6.99; Ti -0.02 4.20 7.04; Ti 4.20 -0.02 7.04; N 2.10 -4.20 6.98; N -2.10 -4.21 7.00; N -4.21 -2.10 7.00; N 4.21 -2.10 7.02; Mo 6.30 0.00 -6.08; Mo -1.58 4.72 -7.62; Mo 4.72 1.58 -7.67; Mo 1.58 4.72 -7.67; N -0.01 -0.01 9.15; Mo -4.72 1.58 -7.68; Mo -0.01 -0.01 -9.22; Ti 2.04 0.05 9.05; Ti 0.05 2.04 9.05; Ti 0.02 -2.09 9.06; Ti -2.09 0.02 9.06; N 0.00 -6.30 6.98; N -2.09 -2.09 8.95; N 2.13 2.13 9.13; N 2.12 -2.12 9.15; N -2.12 2.12 9.15; Mo 3.13 0.01 -9.21; Mo 0.01 3.14 -9.21; Mo -3.14 0.00 -9.23; Mo 0.00 -3.14 -9.23; N -0.01 -4.16 9.15; N -4.16 -0.01 9.15; N 4.19 -0.03 9.26; N -0.03 4.19 9.26; Ti 2.06 -4.24 9.05; Mo -3.16 3.14 -9.22; Mo 3.16 3.16 -9.22; Ti 4.21 -2.09 9.15; Ti -4.25 -2.09 9.15; Ti -2.09 -4.25 9.15; Ti 0.07 -6.23 9.02; Mo 1.57 1.56 -10.85; Mo -1.57 1.56 -10.86; Mo 1.56 -1.57 -10.86; Mo -1.58 -1.58 -10.90; Mo 0.01 6.31 -9.21; Mo -0.33 -0.33 11.30; Mo 2.99 -0.50 11.35; Mo -0.49 2.99 11.35; Mo 4.72 -1.58 -10.67; Mo -3.65 -0.35 11.29; Mo -0.35 -3.65 11.29; Mo 2.66 2.66 11.29; Mo 4.73 1.60 -10.82; Mo 1.60 4.73 -10.82; Mo -4.73 1.58 -10.85; Mo 2.92 -3.38 11.30; Mo 5.73 -0.57 11.38"}, "run_times": ["relaxations with the learned potential PET-MAD, which propose the guest's sites, 3 runs (128 to 146 atoms): 113 to 202 s each on 16 vCPUs (AMD EPYC, Intel Xeon).", "r²SCAN relaxation, 14 runs (128 to 146 atoms): 151 to 1,481 s each on 8 vCPUs (AMD EPYC, Intel Xeon).", "r²SCAN single point, with a search for lower electronic states, in the DFT code, 3 runs (128 to 146 atoms): 35 to 78 s each on one H200.", "r²SCAN single point, with a search for lower electronic states, in the DFT code, 12 runs (128 to 147 atoms): 38 to 144 s each on one H100.", "PBEsol stresses of the perfect crystal, for its lattice, in the DFT code (1 atoms): 5 s on 16 vCPUs (AMD EPYC).", "PBEsol single point, with a search for lower electronic states, in the DFT code, 6 runs (128 to 147 atoms): 28 to 48 s each on one H100.", "PBEsol single point, with a search for lower electronic states, in the DFT code (128 atoms): 269 s on 16 vCPUs (AMD EPYC).", "RPBE stresses of the perfect crystal, for its lattice, in the DFT code (1 atoms): 4 s on 16 vCPUs (AMD EPYC).", "RPBE single point, with a search for lower electronic states, in the DFT code, 4 runs (128 to 147 atoms): 20 to 37 s each on one H100.", "RPBE single point, with a search for lower electronic states, in the DFT code (128 atoms): 164 s on 16 vCPUs (AMD EPYC).", "RPBE single point, with a search for lower electronic states, in the DFT code, 2 runs (146 atoms): 24 to 34 s each on one H200.", "r²SCAN relaxation (146 atoms): 21 s on one H200.", "r²SCAN relaxation, 6 runs (146 to 147 atoms): 21 to 35 s each on one H100."]}